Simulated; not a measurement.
{"formula": "CaLa2Y", "space_group": "R3m", "property": "a calculation that gave no result", "of": {"calculation": "the spins' linear response", "settings": {"transition": "Néel", "functional": "r2SCAN"}}, "method": {"name": "the spins' linear response, for the crystal as relaxed in r²SCAN", "program": "dft"}, "notes": ["The remaining notes are on the crystal's structure and ground state.", "r²SCAN can give a metal moments that are too large, or that the real one lacks, and can choose the wrong order."], "structure": {"cell": {"a": 3.78, "c": 37.273}, "sites": [["Ca", "3a", 0, 0, 0], ["La", "3a", 0, 0, 0.2455], ["La", "3a", 0, 0, 0.4202], ["Y", "3a", 0, 0, 0.8325]], "relaxed_in": "r²SCAN", "starting_structure": "a calculated one from the Alexandria database"}, "ground_state": {"method": "r²SCAN", "program": "dft", "energy_above_hull_meV_per_atom": 29, "magnetic_order": "antiferromagnetic"}, "notes_on_the_results": {"notes": ["The calculation in r²SCAN gave no ordering temperature. The order doesn't hold on the finer mesh, since some of its spins turn over, so there are no values."]}, "run_times": {"this_calculation": ["r²SCAN single point (8 atoms, 49 k-points, spin-polarised, light settings): 30 s on 4 vCPUs (Intel Xeon).", "r²SCAN single point with exchange couplings (8 atoms, 361 k-points, spin-polarised): 26 min on 32 vCPUs (Intel Xeon).", "Together these used 14 vCPU-hours."]}}